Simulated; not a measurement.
{"formula": "Hf2Pd6Au", "space_group": "C2/m", "property": "electric field gradients and quadrupole couplings", "method": {"name": "r²SCAN", "program": "our DFT code", "known_error": "These runs use's own PAW data, which differ from the ground state's."}, "notes": ["The gradients are for atoms at rest. Vzz is the tensor's principal value of largest size. A coupling is the size of eQVzz/h, for the isotope's tabulated quadrupole moment Q (Stone, IAEA, INDC(NDS)-0833, 2021). A site's number counts its element's sites in the structure's order.", "Spin–orbit coupling is left out, which can move the gradients at and beside Hf and Au. In our tests it moved some heavy elements' by next to nothing, and Bi's in Bi₂Se₃ by over half."], "caution": "Some of these results are doubtful; see the notes after them.", "values": {"sites": {"Hf": {"Vzz_1e21_V_per_m2": 3.78, "asymmetry": 0.98, "isotope": "177Hf", "quadrupole_coupling_size_MHz": 308, "highest_NQR_line_MHz": 59.1}, "Pd1": {"Vzz_1e21_V_per_m2": -3.63, "asymmetry": 0.86, "isotope": "105Pd", "quadrupole_coupling_size_MHz": 57.9, "highest_NQR_line_MHz": 15.6}, "Pd2": {"Vzz_1e21_V_per_m2": 5.15, "asymmetry": 0.01, "isotope": "105Pd", "quadrupole_coupling_size_MHz": 82.1, "highest_NQR_line_MHz": 24.6}, "Pd3": {"Vzz_1e21_V_per_m2": 6.09, "asymmetry": 0.93, "isotope": "105Pd", "quadrupole_coupling_size_MHz": 97.2, "highest_NQR_line_MHz": 26.0}, "Au": {"Vzz_1e21_V_per_m2": -24.2, "asymmetry": 0.19, "Vzz_axis": "at 39° to its shortest bond (to Pd)", "isotope": "197Au", "quadrupole_coupling_size_MHz": 321, "highest_NQR_line_MHz": 161}}}, "structure": {"cell": {"a": 9.018, "b": 4.013, "c": 8.453, "beta": 108.55}, "sites": [["Hf", "4i", 0.3246, 0, 0.7655], ["Pd", "4i", 0.0027, 0, 0.3328], ["Pd", "4i", 0.3346, 0, 0.1095], ["Pd", "4i", 0.3373, 0, 0.4459], ["Au", "2a", 0, 0, 0]], "relaxed_in": "r²SCAN", "starting_structure": "a calculated one from the Alexandria database"}, "ground_state": {"method": "r²SCAN", "program": "our DFT code", "energy_above_hull_meV_per_atom": 94, "magnetic_order": "none"}, "notes_on_the_results": {"notes": ["By Löwdin's projections in our DFT code, Au's d orbitals hold 9.60 electrons, and dxy + dx²−y² − (dxz + dyz)/2 − dz² is −0.06, with z along the axis of Vzz. These counts move charge from anions to cations, so they compare only between sites with like neighbours, and to about 0.03 electron. A positive imbalance makes Vzz more positive, but uneven p orbitals, which aren't counted, often outweigh it.", "The gradient at Pd1, Pd2 and Pd3 is what is left of large parts that cancel. In our repeats of gradients over 0.3 × 10²¹ V/m² that passed our other checks, our DFT code's and VASP's sizes differed by over a quarter at 3 of 36 sites of Pd.", "The gradient at Au is less sure than the known error says. Those of linear gold(I) were 11 to 38% too small, and those of square-planar gold(III) up to 1.9 mm/s off, most of all where the measured one is near zero.", "At Hf, Pd1, Pd2 and Pd3, a coarser mesh of k-points may change the gradient by up to a quarter, or by 0.04 × 10²¹ V/m² where it is small.", "Where the asymmetry is near 1, Vzz's sign and axis say little."]}, "run_times": {"this_property": ["Our DFT code, r²SCAN single point with electric field gradients (9 atoms, 2,800 k-points): 3.2 min on 16 vCPUs (Intel Xeon).", "Our DFT code, r²SCAN single point with electric field gradients on a coarser k-mesh as a check (9 atoms, 1,512 k-points): 63 s on 16 vCPUs (Intel Xeon).", "Our DFT code, r²SCAN single point (9 atoms, 576 k-points): 24 s on 16 vCPUs (Intel Xeon).", "Together these used 74 vCPU-minutes."]}}